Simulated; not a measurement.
{"material": "amorphous SiO₂/largely crystalline HfO₂ with an oxide layer of 75% Mg and 25% Y", "family": "dipole layers between amorphous silica and largely crystalline hafnia", "design": {"dopant": "Mg", "codopant": "Y", "share": 25}, "added_cations_1e14_per_cm2": {"Mg": 5.44, "Y": 1.81}, "method": "Learned potentials made this structure. NEP89 quenched the two films, and PET-MAD relaxed them, and then, with every mass set to 25 u, melted the middle of the stack at 5000 K, held it at 3200 K for 4.5 ps, cooled it to 1400 K in 9 ps and then to 100 K, and relaxed it. r²SCAN at 500 eV (PAW, Γ point, dipole correction) then relaxed it for up to 12 steps, towards 0.12 eV/Å. Atoms tagged 0 stayed where the potentials put them, and those tagged 2 moved as one body. The undoped stacks' and crystalline oxides' values were calculated beforehand in the DFT code, with the same PAW files. A threshold shift is the vacuum step of a blank, which is the same stack with a layer of HfO₂, less this stack's.", "check_against_measurements": "This method missed its check: for six elements, differences between mean shifts were 0.32 V off, where 0.25 was allowed and predicting no change gives 0.44. That supports a large change's direction, and not its size. The other quantities are unchecked. Measured with Y alone, in other stacks: −0.14 V for 0.1 nm of its oxide, and −0.22 V for 0.7 nm (Zheng et al., IEEE Transactions on Electron Devices, 2022).", "limits": "There is no silicon channel, gate metal or fixed charge, and the layer was put at the interface by hand. The potentials have no explicit long-range electrostatics. PET-MAD's energies favour large dipoles more than r²SCAN's do, so it probably exaggerates differences between layers. The slab's free faces can set its gap. The melt's height is fixed by an assumed volume for each oxide, which the added thickness mostly repeats.", "note": "This is one small glass. Its step scatters from glass to glass by 0.6 to 1.2 V, depending on the layer, so only the mean of many is a prediction. A state's shares are as the DFT code divides it among the atoms, and another division would give other shares.", "zero_of_the_shifts": "The blank only adds HfO₂ to HfO₂, which should shift nothing, yet its vacuum step lies 0.26 ± 0.05 V from that of the stack with no layer, for an unknown cause. So the zero of these shifts is unsure by about that much, and those from the blank were mostly more negative than the measured ones.", "threshold_shift_of_all_cells_V": {"mean": -0.3, "standard_error": 0.068, "cells": 128, "mean_from_the_stack_with_no_layer": -0.035}, "r2SCAN": {"vacuum_step_hafnia_less_silica_eV": -0.117, "slab_gap_eV": 3.896, "highest_filled_state_shares": {"Si": 0.01, "O": 0.95, "Hf": 0.01, "Mg": 0.01, "Y": 0.01}, "lowest_empty_state_shares": {"Si": 0.37, "O": 0.61, "Hf": 0.01, "Mg": 0.02, "Y": 0.0}, "threshold_shift_V": -1.15, "largest_force_left_eV_per_angstrom": 0.06, "dopants": {"Mg": {"effective_coordination_number": 4.34, "oxygen_bond_angstrom": 2.011, "share_of_its_oxygens_on_Si": 0.35, "share_of_its_oxygens_on_Hf": 0.75}, "Y": {"effective_coordination_number": 5.61, "oxygen_bond_angstrom": 2.281, "share_of_its_oxygens_on_Si": 0.36, "share_of_its_oxygens_on_Hf": 0.64}}, "Si_O_Si_bridges": 43, "oxygens_on_one_Si": 9, "O_O_bonds": 0}, "structure_from_the_learned_potentials": {"cell_angstrom": [10.5, 10.5, 28.0], "elements": "Si O Si O O O O O O Si O O Si O O O Si O O O Si O O O Si O O O O O Si O Si Si Si Si Si Si O O O O O Si Si O O O Si O O Si O Si Si O O Si O Si O O O O Si O O O O O Si O O O O Hf O O O O Hf O O Hf O Hf Hf O O O O O Hf O Hf O Hf O Hf Hf Hf O Hf O Hf O Hf O Hf O O Hf O O Hf O Hf O O O O O O Hf Hf Hf Hf O O O O Hf O O O O O O O O O Hf O O O Mg O O O O O O Mg Y Mg Mg Mg O O Y Mg", "tags": "11010110011110111000000011111010111100011100100100101001100110111001000112222112122212121111211211121212221122211211221112111221122222221111221211111111111111111", "positions_angstrom": [[9.368, 4.736, 12.604], [10.37, 0.982, 14.152], [9.562, 9.841, 6.428], [6.837, 7.163, 10.501], [8.583, 8.67, 5.82], [9.904, 9.359, 11.681], [0.192, 4.591, 11.657], [3.155, 3.699, 7.983], [9.185, 4.072, 5.723], [3.934, 5.43, 11.314], [1.221, 7.577, 11.096], [7.423, 2.876, 10.423], [7.811, 8.127, 9.624], [2.905, 9.26, 7.716], [3.336, 0.756, 9.195], [5.085, 2.853, 9.583], [2.629, 9.755, 9.243], [1.441, 1.63, 7.419], [7.373, 2.01, 5.902], [2.531, 6.176, 7.433], [7.741, 3.559, 6.354], [5.068, 5.57, 7.713], [2.299, 7.861, 5.492], [6.284, 1.317, 8.174], [8.416, 10.015, 11.733], [1.477, 3.035, 9.82], [9.439, 7.851, 9.638], [5.519, 5.145, 11.549], [3.899, 1.457, 11.665], [8.574, 0.166, 7.445], [1.121, 1.936, 14.072], [7.752, 3.458, 8.01], [2.666, 8.074, 11.69], [6.68, 2.674, 9.027], [7.646, 2.323, 11.944], [4.113, 1.729, 10.182], [7.122, 0.737, 6.918], [2.515, 6.272, 5.815], [0.587, 4.054, 7.438], [7.617, 9.568, 10.363], [6.319, 2.044, 12.795], [3.557, 5.704, 9.776], [2.121, 0.061, 5.514], [1.067, 1.28, 5.85], [6.778, 6.194, 11.808], [4.037, 5.784, 5.338], [10.129, 0.573, 5.515], [1.032, 9.685, 9.588], [3.575, 5.255, 8.267], [0.416, 9.106, 6.94], [8.625, 1.092, 11.646], [7.108, 8.424, 6.519], [9.644, 5.394, 14.067], [5.492, 5.781, 6.152], [1.964, 9.177, 6.389], [3.352, 8.92, 10.441], [2.522, 8.87, 13.058], [1.657, 3.068, 8.155], [7.347, 8.009, 8.078], [1.442, 3.576, 11.404], [8.277, 5.585, 11.767], [6.373, 9.893, 6.359], [3.592, 6.803, 12.079], [2.909, 4.246, 11.734], [0.136, 8.604, 10.461], [0.985, 2.749, 5.14], [1.237, 5.369, 5.267], [8.539, 3.346, 12.863], [6.233, 7.219, 5.886], [6.572, 4.59, 5.826], [0.334, 4.105, 5.838], [2.477, 1.002, 14.278], [7.604, 1.238, 15.518], [2.457, 8.185, 21.039], [0.694, 3.252, 22.854], [4.206, 7.071, 21.326], [5.951, 5.665, 20.84], [0.82, 9.486, 18.7], [6.004, 1.634, 17.429], [7.71, 0.445, 22.791], [5.969, 0.198, 18.827], [4.202, 3.256, 22.852], [0.7, 0.442, 22.797], [4.2, 1.82, 21.327], [6.136, 6.733, 17.108], [0.706, 7.068, 21.332], [9.449, 5.398, 18.642], [7.698, 3.254, 22.85], [0.654, 4.24, 19.022], [9.364, 9.272, 17.176], [0.742, 1.511, 19.213], [7.728, 9.634, 13.118], [9.448, 4.404, 22.427], [4.98, 4.102, 18.013], [6.036, 5.513, 18.711], [2.444, 0.408, 20.842], [9.505, 0.148, 18.758], [2.763, 8.851, 16.876], [7.945, 2.656, 17.202], [2.448, 4.403, 22.427], [2.569, 0.034, 18.763], [5.95, 2.936, 21.032], [0.676, 8.094, 17.158], [4.198, 5.695, 22.793], [0.696, 1.818, 21.325], [4.212, 8.503, 22.854], [7.639, 8.184, 17.528], [2.537, 3.86, 17.43], [5.951, 4.405, 22.421], [7.705, 8.504, 22.852], [5.956, 8.188, 21.03], [2.59, 9.61, 14.876], [0.662, 6.836, 19.122], [9.449, 5.664, 20.846], [2.235, 5.515, 18.607], [9.741, 3.999, 17.002], [9.459, 9.656, 22.423], [9.459, 8.186, 21.039], [4.81, 2.175, 15.26], [7.238, 4.024, 15.811], [7.866, 1.585, 19.137], [0.71, 8.501, 22.86], [5.961, 9.425, 17.184], [4.131, 2.554, 17.176], [0.824, 2.713, 17.541], [7.701, 1.82, 21.321], [5.959, 9.653, 22.422], [7.778, 6.83, 19.193], [4.255, 9.517, 19.072], [5.953, 0.411, 20.84], [7.697, 5.697, 22.799], [7.706, 7.071, 21.326], [4.202, 0.445, 22.796], [2.447, 2.932, 21.042], [9.454, 0.411, 20.836], [2.442, 5.66, 20.844], [7.614, 8.277, 15.421], [9.654, 1.433, 17.181], [4.081, 6.588, 19.021], [6.565, 6.798, 13.298], [0.7, 5.693, 22.804], [2.457, 9.654, 22.428], [7.72, 4.292, 18.594], [9.448, 2.938, 21.034], [2.432, 1.247, 17.137], [6.286, 8.642, 13.959], [1.082, 3.116, 15.205], [0.701, 8.931, 15.315], [1.499, 6.222, 16.786], [1.263, 2.447, 12.513], [4.74, 9.866, 14.509], [9.245, 6.671, 16.986], [5.846, 0.386, 15.824], [7.75, 6.051, 15.219], [0.389, 4.949, 15.574], [6.648, 2.708, 14.574], [4.383, 1.286, 13.512], [4.12, 1.576, 19.152], [7.709, 9.563, 19.055], [9.093, 10.126, 15.041], [4.454, 8.112, 17.683]]}, "structure_after_r2SCAN": {"cell_angstrom": [10.5, 10.5, 28.0], "elements": "Si O Si O O O O O O Si O O Si O O O Si O O O Si O O O Si O O O O O Si O Si Si Si Si Si Si O O O O O Si Si O O O Si O O Si O Si Si O O Si O Si O O O O Si O O O O O Si O O O O Hf O O O O Hf O O Hf O Hf Hf O O O O O Hf O Hf O Hf O Hf Hf Hf O Hf O Hf O Hf O Hf O O Hf O O Hf O Hf O O O O O O Hf Hf Hf Hf O O O O Hf O O O O O O O O O Hf O O O Mg O O O O O O Mg Y Mg Mg Mg O O Y Mg", "tags": "11010110011110111000000011111010111100011100100100101001100110111001000112222112122212121111211211121212221122211211221112111221122222221111221211111111111111111", "positions_angstrom": [[9.5, 4.652, 12.534], [10.595, 0.866, 14.005], [9.562, 9.841, 6.428], [6.965, 7.094, 10.463], [8.583, 8.67, 5.82], [10.002, 9.193, 11.671], [0.32, 4.549, 11.591], [3.155, 3.699, 7.983], [9.185, 4.072, 5.723], [4.041, 5.393, 11.278], [1.361, 7.493, 11.011], [7.522, 2.78, 10.378], [7.914, 8.079, 9.592], [2.905, 9.26, 7.716], [3.377, 0.758, 9.171], [5.127, 2.889, 9.556], [2.689, 9.748, 9.245], [1.441, 1.63, 7.419], [7.373, 2.01, 5.902], [2.531, 6.176, 7.433], [7.741, 3.559, 6.354], [5.068, 5.57, 7.713], [2.299, 7.861, 5.492], [6.284, 1.317, 8.174], [8.568, 9.955, 11.683], [1.521, 3.001, 9.792], [9.544, 7.795, 9.553], [5.624, 5.085, 11.467], [4.074, 1.39, 11.615], [8.574, 0.166, 7.445], [1.333, 1.835, 13.959], [7.752, 3.458, 8.01], [2.79, 8.024, 11.629], [6.711, 2.663, 9.024], [7.843, 2.201, 11.864], [4.199, 1.712, 10.138], [7.122, 0.737, 6.918], [2.515, 6.272, 5.815], [0.587, 4.054, 7.438], [7.742, 9.516, 10.327], [6.533, 1.874, 12.711], [3.588, 5.712, 9.768], [2.121, 0.061, 5.514], [1.067, 1.28, 5.85], [6.901, 6.104, 11.748], [4.037, 5.784, 5.338], [10.129, 0.573, 5.515], [1.102, 9.661, 9.603], [3.575, 5.255, 8.267], [0.416, 9.106, 6.94], [8.862, 1.016, 11.515], [7.108, 8.424, 6.519], [9.81, 5.306, 13.977], [5.492, 5.781, 6.152], [1.964, 9.177, 6.389], [3.466, 8.883, 10.38], [2.646, 8.853, 12.966], [1.657, 3.068, 8.155], [7.347, 8.009, 8.078], [1.561, 3.536, 11.36], [8.384, 5.463, 11.69], [6.373, 9.893, 6.359], [3.723, 6.765, 12.053], [3.034, 4.193, 11.682], [0.244, 8.51, 10.419], [0.985, 2.749, 5.14], [1.237, 5.369, 5.267], [8.708, 3.242, 12.787], [6.233, 7.219, 5.886], [6.572, 4.59, 5.826], [0.334, 4.105, 5.838], [2.706, 0.94, 14.161], [7.874, 1.137, 15.395], [2.76, 8.07, 20.878], [0.997, 3.136, 22.693], [4.509, 6.956, 21.165], [6.254, 5.55, 20.679], [1.107, 9.364, 18.57], [6.287, 1.522, 17.306], [8.013, 0.33, 22.63], [6.249, 0.071, 18.679], [4.505, 3.14, 22.691], [1.003, 0.328, 22.636], [4.502, 1.705, 21.166], [6.442, 6.598, 16.946], [1.009, 6.953, 21.171], [9.736, 5.274, 18.502], [8.001, 3.139, 22.689], [0.95, 4.126, 18.861], [9.651, 9.136, 17.065], [1.042, 1.393, 19.048], [7.861, 9.635, 13.065], [9.751, 4.289, 22.266], [5.237, 3.996, 17.895], [6.325, 5.386, 18.565], [2.747, 0.293, 20.681], [9.806, 0.035, 18.611], [3.024, 8.72, 16.752], [8.242, 2.531, 17.064], [2.751, 4.288, 22.266], [2.852, -0.092, 18.617], [6.253, 2.821, 20.871], [0.958, 7.964, 17.042], [4.501, 5.58, 22.632], [0.999, 1.703, 21.164], [4.515, 8.388, 22.693], [7.93, 8.075, 17.409], [2.824, 3.729, 17.274], [6.254, 4.29, 22.26], [8.008, 8.389, 22.691], [6.259, 8.073, 20.87], [2.81, 9.56, 14.802], [0.964, 6.716, 18.954], [9.752, 5.549, 20.685], [2.537, 5.385, 18.445], [10.005, 3.872, 16.876], [9.762, 9.541, 22.262], [9.762, 8.071, 20.878], [5.08, 2.058, 15.143], [7.479, 3.908, 15.703], [8.182, 1.481, 18.969], [1.014, 8.386, 22.698], [6.245, 9.299, 17.036], [4.413, 2.435, 17.057], [1.11, 2.596, 17.383], [8.004, 1.705, 21.16], [6.262, 9.538, 22.261], [8.072, 6.718, 19.037], [4.543, 9.398, 18.923], [6.256, 0.296, 20.679], [8.0, 5.582, 22.638], [8.009, 6.956, 21.165], [4.505, 0.33, 22.634], [2.75, 2.817, 20.881], [9.757, 0.296, 20.675], [2.745, 5.545, 20.683], [7.895, 8.178, 15.295], [9.957, 1.289, 17.004], [4.378, 6.482, 18.86], [6.71, 6.701, 13.234], [1.003, 5.578, 22.643], [2.76, 9.539, 22.266], [8.0, 4.181, 18.45], [9.751, 2.823, 20.873], [2.722, 1.099, 16.962], [6.5, 8.549, 13.9], [1.296, 3.018, 15.079], [0.95, 8.852, 15.211], [1.778, 6.09, 16.627], [1.424, 2.367, 12.411], [4.948, 9.758, 14.416], [9.525, 6.543, 16.839], [6.115, 0.283, 15.701], [7.932, 5.95, 15.149], [0.605, 4.858, 15.448], [6.903, 2.598, 14.464], [4.619, 1.168, 13.432], [4.395, 1.458, 18.99], [7.99, 9.459, 18.917], [9.357, 10.019, 14.954], [4.734, 7.994, 17.529]]}, "run_times": ["melt and quench of 2 cells with the learned potential PET-MAD, 64 runs (161 atoms): 2,203 to 5,291 s each on 4 vCPUs (AMD EPYC, Intel Xeon).", "r²SCAN relaxation, 128 runs (161 atoms): 107 to 1,640 s each on 16 vCPUs (AMD EPYC, Intel Xeon).", "HSE06 single point, 4 runs (161 atoms): 355 to 599 s each on 16 vCPUs (AMD EPYC)."]}